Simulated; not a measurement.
{"formula": "AgRhS2", "space_group": "R-3m", "property": "Bader charges", "method": {"name": "r²SCAN, with Bader's analysis of the density", "program": "our DFT code", "known_error": "In our tests on over 100 crystals, our DFT code's and VASP's mean charges of an element differed by 0.01 e in the median, and by about 0.3 e at most, in perchlorates, where our DFT code's match a calculation with all the electrons."}, "notes": ["A Bader charge is not an oxidation state: in a salt it's usually smaller, and in an alloy it also counts how the atoms share the space.", "Our own script averages the atoms' charges, and gives any maximum of the density on a bond between two like atoms of a non-metal or metalloid to those atoms.", "The remaining notes are on the crystal's structure and ground state.", "r²SCAN puts Cu's and Ag's filled d levels too high, so such a compound's gap is typically 0.6 to 1.1 eV too narrow, and can close."], "structure": {"cell": {"a": 3.534, "c": 21.439}, "sites": [["Ag", "3a", 0, 0, 0], ["Rh", "3b", 0, 0, 0.5], ["S", "6c", 0, 0, 0.1107]], "relaxed_in": "r²SCAN", "starting_structure": "a calculated one from the Open Quantum Materials Database"}, "values": {"mean_charges_e": {"Ag": 0.31, "Rh": 0.64, "S": -0.48}, "mean_basin_volumes_Å3": {"Ag": 24.7, "Rh": 13.8, "S": 19.4}}, "ground_state": {"method": "r²SCAN", "program": "our DFT code", "energy_above_hull_meV_per_atom": 0, "magnetic_order": "none"}, "run_times": {"this_property": ["Our DFT code, r²SCAN single point with Bader charges (4 atoms, 578 k-points): 7 s on 4 vCPUs (AMD EPYC)."]}}